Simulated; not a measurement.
{"reaction": "Ga(CF3)Cl2 → GaCl2 + CF3", "what": "Loss of CF3 from dichloro(trifluoromethyl)gallium as a radical, in the gas", "ligands": {"CF3": "trifluoromethyl"}, "about": "Each species is calculated as one uncharged molecule in vacuum, in its lowest form found, whatever its form in a real solid, liquid or vapour. Molecules are chosen to fill series, and some have never been made.", "series": ["Loss of CF3 from M(CF3)Cl2 as a radical, in the gas", "Loss of X from GaCl2X as a radical, in the gas", "Loss of CF3 from Ga(CF3)Z2 as a radical, in the gas"], "method": {"program": "The DFT code, in Gaussian basis sets, with all electrons and scalar relativity (X2C).", "structures": "Shapes, conformers and spins were searched with the learned potential OrbMol-v2. The lowest few of each spin were then relaxed in PBE0-D3(BJ), which also gave the harmonic vibrations. That used x2c-TZVPPall on C and H, and the energies' basis on other atoms.", "energies": "Single points on those structures, each with a search for lower electronic states, in x2c-TZVPPall (quadruple zeta from K on) with added diffuse functions, and with no counterpoise correction. Open shells are unrestricted, and so is a singlet where that lowers it. Each species has the spin that is lowest in ωB97M-V, which is the main method. ωB97M(2) is a double hybrid.", "CCSD(T)": "On restricted Hartree–Fock orbitals, in x2c-TZVPPall, plus MP2's change on going to x2c-QZVPPall with added diffuse functions. Hf to Hg instead have cc-pwCVTZ-PP and cc-pwCVQZ-PP, with core potentials. The valence is correlated, with any shells just under it, and the rest is frozen. It isn't extrapolated to a complete basis.", "thermal_terms": "An ideal gas at 1 bar, of rigid rotors with PBE0-D3(BJ)'s unscaled harmonic vibrations. The entropy of modes under about 100 cm⁻¹ is damped by Grimme's formula. Only one conformer counts, so entropies and free energies of floppy molecules are rough. All the methods share these terms, and the spin–orbit shift.", "charges_and_bond_orders": "Intrinsic charges and spin populations come from the DFT code's own form of intrinsic atomic orbitals, and bond orders are Wiberg–Mayer indices in similar orbitals.", "spin_orbit_coupling": "Only degenerate radicals' first-order lowering is counted, from their PBE0 orbitals, or for a free atom from the DFT code's built-in PBE atom."}, "check_against_measurements": "This reaction counts as unchecked, as the check had too few cases like it. On 36 measured main-group bond enthalpies (nearly all to H, halogens or alkyls, and none of them to Ga or In), ωB97M-V is off by a mean of 10 kJ/mol (3.1%), and passes the marks that were set beforehand.", "check_of_the_search": "Of 139 random reactions that were searched again, with 2.5 times the effort and other random starts, 0 of 263 species and 2 of 32 saddles came out over 4 kJ/mol lower. The largest fall in a barrier was 41 kJ/mol (13%). The reaction enthalpies moved by a mean of 0.1 kJ/mol (0.04%). That leaves out 1 whose repeat hadn't ended.", "products_less_reactants": {"enthalpy_at_298_K_kJ_per_mol": {"ωB97M-V": 280.3, "PBE0-D3(BJ)": 260.0, "r²SCAN-D4": 253.9, "ωB97M(2)": 281.9, "CCSD(T)": 282.8}, "agreement": "The 5 values agree on its sign. They span 29 kJ/mol, or 10% of ωB97M-V's.", "its_parts_kJ_per_mol": {"ωB97M-V electronic energy": 285.6, "spin–orbit shift": 0.0, "PBE0-D3(BJ) zero-point energy": -5.2, "heating to 298 K": -0.1}, "PBE0-D3(BJ)_entropy_at_298_K_J_per_mol_K": 172, "ωB97M-V_Gibbs_energy_at_1_bar_kJ_per_mol": {"298 K": 229, "500 K": 192, "700 K": 157}, "D3(BJ)_dispersion's_part_of_PBE0's_value_kJ_per_mol": 5.7}, "the_broken_bond_in_PBE0-D3(BJ)": {"ligand": "CF3", "distances_Å": {"Ga–C": 2.012}, "bond_order": 0.75, "relaxed_force_constant_N_per_m": 211, "ligand's_intrinsic_charge_e": -0.24, "ligand's_Bader_charge_e": -0.42, "electronic_energy_to_part_the_unrelaxed_fragments_kJ_per_mol": 283, "their_relaxation_afterwards_kJ_per_mol": {"the rest": -3, "the ligand": -15}}, "ceilings_on_the_rate": {"method": "A rough ceiling, as no path was searched: the equilibrium constant, times the rate at which the two products would rejoin if every collision of hard spheres 5 Å across did so, and at most kT/h. A barrier to rejoining, a change of spin or the need to line up makes the real rate lower, perhaps by powers of ten. It's the forward rate alone, in the high-pressure limit, so a small molecule at a reactor's pressure can be far slower, and a surface far faster. The rates aren't checked against measurements, and an error of 10 kJ/mol changes one 8-fold at 300 °C. The methods share their entropies, whose error can be tenfold too, and isn't in the spread.", "200 °C": {"log10_of_the_rate_per_s": {"ωB97M-V": -12.0, "PBE0-D3(BJ)": -9.8, "r²SCAN-D4": -9.1, "ωB97M(2)": -12.2, "CCSD(T)": -12.3}, "spread_across_methods_in_powers_of_ten": 3.2, "in_ωB97M-V": {"set_by": "the products' parting", "ΔH_kJ_per_mol": 278, "log10_of_the_prefactor_of_exp(−ΔH/RT)_per_s": 18.6}}, "300 °C": {"log10_of_the_rate_per_s": {"ωB97M-V": -6.6, "PBE0-D3(BJ)": -4.8, "r²SCAN-D4": -4.2, "ωB97M(2)": -6.8, "CCSD(T)": -6.9}, "spread_across_methods_in_powers_of_ten": 2.6, "in_ωB97M-V": {"set_by": "the products' parting", "ΔH_kJ_per_mol": 276, "log10_of_the_prefactor_of_exp(−ΔH/RT)_per_s": 18.5}}, "400 °C": {"log10_of_the_rate_per_s": {"ωB97M-V": -2.9, "PBE0-D3(BJ)": -1.3, "r²SCAN-D4": -0.8, "ωB97M(2)": -3.0, "CCSD(T)": -3.0}, "spread_across_methods_in_powers_of_ten": 2.2, "in_ωB97M-V": {"set_by": "the products' parting", "ΔH_kJ_per_mol": 275, "log10_of_the_prefactor_of_exp(−ΔH/RT)_per_s": 18.4}}}, "species": [{"species": "Ga(CF3)Cl2", "name": "dichloro(trifluoromethyl)gallium", "formula": "CCl2F3Ga", "spin": "singlet", "starts_relaxed": {"by the learned potential": 24, "by DFT, until clearly higher": 4}, "in_PBE0-D3(BJ)": {"bonds_to_the_centre": [{"ligand": "CF3", "count": 1, "distances_Å": {"Ga–C": 2.012}, "bond_order": 0.75, "relaxed_force_constant_N_per_m": 211, "ligand's_intrinsic_charge_e": -0.24}, {"ligand": "Cl", "count": 2, "distances_Å": {"Ga–Cl": 2.107}, "bond_order": 1.02, "relaxed_force_constant_N_per_m": 264, "ligand's_intrinsic_charge_e": -0.28}], "angles_degrees": {"C–Ga–Cl": [120, 121], "Cl–Ga–Cl": [119]}, "centre's_charge_e": {"intrinsic": 0.81, "Bader": 1.52}, "dipole_moment_D": 0.27, "highest_filled_level_eV": -9.31, "orbital_gap_eV": 7.27, "zero_point_energy_kJ_per_mol": 42.8, "entropy_at_298_K_J_per_mol_K": 394, "strongest_harmonic_infrared_bands_[cm⁻¹,km/mol]": [[424, 60], [460, 92], [1130, 228], [1152, 201], [1174, 285]], "atoms_Å": "Ga 0.000 0.000 0.000; F 0.837 0.564 -2.615; C 1.275 0.747 -1.365; F 2.487 0.185 -1.276; F 1.433 2.069 -1.184; Cl 0.700 -0.600 1.895; Cl -2.055 -0.169 -0.435"}}, {"species": "GaCl2", "name": "gallium dichloride", "formula": "Cl2Ga", "spin": "doublet", "⟨S²⟩_in_ωB97M-V": 0.754, "starts_relaxed": {"by the learned potential": 8, "by DFT, until clearly higher": 3}, "in_PBE0-D3(BJ)": {"bonds_to_the_centre": [{"ligand": "Cl", "count": 2, "distances_Å": {"Ga–Cl": 2.154}, "bond_order": 1.04, "relaxed_force_constant_N_per_m": 208, "ligand's_intrinsic_charge_e": -0.29}], "angles_degrees": {"Cl–Ga–Cl": [119]}, "centre's_charge_e": {"intrinsic": 0.58, "Bader": 1.1}, "centre's_intrinsic_spin_population": 0.69, "dipole_moment_D": 1.74, "highest_filled_level_eV": -7.15, "orbital_gap_eV": 2.98, "zero_point_energy_kJ_per_mol": 5.3, "entropy_at_298_K_J_per_mol_K": 302, "strongest_harmonic_infrared_bands_[cm⁻¹,km/mol]": [[113, 4], [363, 22], [412, 102]], "atoms_Å": "Ga 0.000 0.000 0.000; Cl -2.016 -0.518 0.554; Cl 1.107 -1.304 -1.309"}}, {"species": "CF3", "name": "trifluoromethyl radical", "formula": "CF3", "smiles": "F[C](F)F", "spin": "doublet", "⟨S²⟩_in_ωB97M-V": 0.752}], "run_times": ["search over shapes, conformers and spins, with the learned potential OrbMol-v2, 3 runs (3 to 7 atoms): 12 to 33 s each on 4 vCPUs (AMD EPYC, Intel Xeon).", "PBE0-D3(BJ) relaxations and vibrations, in the DFT code, 3 runs (3 to 7 atoms): 25 to 335 s each on 4 vCPUs (AMD EPYC).", "single points in four functionals, with PBE0's charges and bond orders, in the DFT code, 3 runs (3 to 7 atoms): 10 to 51 s each on 4 vCPUs (AMD EPYC).", "CCSD(T) in a triple-zeta basis, and MP2 in a quadruple-zeta one, in the DFT code (7 atoms): 117 s on 16 vCPUs (Intel Xeon).", "CCSD(T) in a triple-zeta basis, and MP2 in a quadruple-zeta one, in the DFT code, 2 runs (3 to 4 atoms): 15 to 17 s each on 4 vCPUs (AMD EPYC).", "PBE0-D3(BJ) single points of the two unrelaxed fragments, in the DFT code (3 atoms): 4 s on 4 vCPUs (AMD EPYC)."]}